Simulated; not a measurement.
{"material": "amorphous Si₇₀Sr₂₁Al₉ oxynitride with 51% N", "family": "silicate glasses and oxynitrides", "design": {"base": "Si", "second": "Al", "second_percent": 9, "third": "Sr", "third_percent": 21, "fourth": null, "fourth_percent": 0, "nitrogen": 51}, "nominal_atomic_percent": {"Al": 3.77, "N": 29.67, "O": 28.5, "Si": 29.28, "Sr": 8.79}, "method": "One cell of this glass, which learned potentials quenched from the melt and DFT then relaxed. One cell's values scatter about the glass's. Springs kept the hot anions from pairing. So fast a quench leaves more disorder than a real glass has, and the composition may really crystallise or unmix. VASP then calculated the cells in r²SCAN+rVV10 at one k-point, without spin. A cell counts as relaxed if no force is over 0.15 eV/Å. A learned potential proposes how the ions follow a strain or a field, and directions in which it slides are pinned. That can leave one cell's modulus a fifth too high. The moduli are Voigt's averages, an upper bound. Neighbours are counted within 1.32 times the cation's usual distance to its three nearest anions, and their means are over the cations. The mean bond length averages each kind of bond's median. The formation energy is from the elements' crystals and molecules, whose runs had their own cutoff and k-meshes, with no correction. The electrons' responses are plain r²SCAN's. The spectrum is of independent electrons on a finer mesh, with the empty bands raised by HSE06's shift. Tauc's line is fitted where α is 30,000 to 200,000 per cm, and no gap is given where it ends well below the cells' lowest transitions. The index is at 633 nm, from ε∞ in a finite field, with that spectrum's dispersion.", "check_against_measurements": {"summary": "Against measurements on dense films and bulk glasses of oxides and oxynitrides, this method's mean error, and its root-mean-square error in a change, were: density 1% low and 5% (45 cases); Young's modulus 18% low and 21% (29 cases); index 1% high and 3% (34 cases); dielectric constant κ 3% low and 37% (76 cases); Tauc gap 13% low and 23% (31 cases, and 1 with no value). Over amorphous materials of all sorts, they were 1% high and 2% for 50 bond lengths, and 1% high and 13% for 53 coordination numbers. No formation energy or thermal conductivity was compared.", "properties": {"density": {"bar": "met", "least_change_taken_as_resolved": "12%"}, "Young's modulus": {"bar": "missed, with an error in a change of 21% (23% among films), against a bar of 11% and 64% for predicting no change", "least_change_taken_as_resolved": "26%"}, "refractive index": {"bar": "missed, with an error in a change of 4.1% among films, against a bar of 3.5% and 19% for predicting no change", "least_change_taken_as_resolved": "7%"}, "dielectric constant κ": {"bar": "missed, with an error in a change of 37% (45% among films), against a bar of 15% and 90% for predicting no change", "least_change_taken_as_resolved": "45%"}, "Tauc gap": {"bar": "missed, with an error in a change of 23%, against a bar of 9% and 39% for predicting no change", "least_change_taken_as_resolved": "26%"}, "mean bond length": {"bar": "missed, with an error in a change of 2.7% among films, against a bar of 2% and 22% for predicting no change", "least_change_taken_as_resolved": "4%"}, "mean coordination number": {"bar": "missed, with an error in a change of 13% (15% among films), against a bar of 10% and 69% for predicting no change", "least_change_taken_as_resolved": "17%"}}}, "atoms_in_the_cell": {"Al": 4, "N": 30, "O": 30, "Si": 30, "Sr": 9}, "density_g_per_cm3": 3.102, "youngs_modulus_gpa": 110.261, "mean_coordination": 4.512, "mean_bond_length_angstrom": 1.99, "formation_energy_ev_per_atom": -2.095, "static_dielectric_constant": 9.255, "refractive_index": 1.778, "tauc_gap_ev": 4.653, "bulk_modulus_gpa": 79.522, "shear_modulus_gpa": 43.447, "electronic_dielectric_constant": 3.087, "hse06_gap_between_levels_at_gamma_ev": 4.097, "failures": [], "structure_from_the_learned_potential": {"cubic_cell_side_angstrom": 11.236, "positions_angstrom": {"Al": [[9.496, 0.862, 5.872], [5.286, 8.832, 5.704], [2.395, 8.029, 6.591], [6.067, 4.525, 3.869]], "N": [[8.97, 1.82, 4.477], [8.06, 8.398, 10.669], [7.179, 6.035, 0.341], [4.796, 10.897, 1.87], [0.492, 6.282, 10.065], [8.867, 1.975, 9.593], [8.813, 6.212, 4.682], [11.026, 11.008, 6.172], [1.817, 9.04, 5.162], [4.512, 9.352, 4.125], [10.815, 6.029, 7.478], [2.35, 0.078, 3.752], [7.434, 3.648, 2.961], [10.93, 4.413, 0.927], [2.351, 8.505, 10.69], [9.711, 8.642, 8.465], [1.235, 8.17, 8.031], [0.477, 1.228, 8.861], [7.531, 10.692, 8.942], [4.258, 3.142, 6.86], [2.01, 1.429, 6.511], [1.371, 6.709, 1.4], [10.636, 8.167, 5.84], [5.486, 8.194, 1.41], [6.831, 1.093, 0.04], [2.868, 8.903, 2.336], [9.201, 10.619, 10.813], [6.516, 0.964, 3.092], [6.335, 5.436, 5.508], [4.403, 1.105, 4.94]], "O": [[2.635, 2.839, 8.857], [6.021, 3.978, 10.154], [0.329, 2.121, 2.18], [5.88, 9.881, 6.951], [2.198, 6.295, 6.187], [7.344, 10.213, 1.575], [8.121, 11.092, 6.28], [6.063, 1.2, 7.332], [0.109, 5.491, 4.962], [10.274, 2.001, 7.099], [2.363, 2.774, 4.273], [6.491, 2.697, 5.225], [10.684, 3.84, 8.994], [9.043, 5.806, 9.624], [4.126, 7.979, 6.705], [2.958, 0.616, 10.193], [6.82, 8.163, 5.024], [1.461, 3.993, 6.871], [4.89, 5.59, 0.886], [10.714, 9.911, 3.799], [6.437, 6.266, 3.102], [2.239, 3.951, 1.942], [9.868, 6.787, 0.641], [0.513, 9.268, 1.407], [10.929, 7.41, 3.331], [4.057, 2.051, 2.37], [1.399, 2.458, 11.109], [4.296, 4.434, 3.549], [9.234, 8.92, 1.992], [5.205, 6.447, 9.526]], "Si": [[10.58, 5.46, 9.078], [4.771, 0.808, 3.246], [8.559, 6.774, 10.907], [8.756, 9.49, 9.453], [10.729, 8.821, 2.568], [10.312, 6.864, 4.756], [1.397, 7.684, 9.627], [3.267, 3.306, 3.014], [5.259, 2.039, 6.097], [6.93, 10.995, 7.369], [10.287, 2.26, 8.833], [2.652, 2.895, 7.211], [5.735, 5.451, 10.675], [8.495, 9.528, 0.663], [0.192, 9.612, 5.282], [0.866, 3.258, 1.202], [8.105, 0.608, 10.199], [6.026, 6.638, 1.539], [0.855, 5.419, 6.45], [1.868, 8.251, 1.072], [7.185, 6.616, 4.68], [0.117, 6.0, 0.572], [7.47, 2.231, 3.845], [1.874, 1.693, 9.767], [2.658, 1.257, 4.889], [4.609, 9.216, 2.364], [6.399, 0.299, 1.449], [2.805, 9.711, 3.955], [0.525, 0.919, 7.152], [10.784, 7.87, 7.527]], "Sr": [[5.01, 1.964, 9.559], [10.103, 3.771, 3.325], [8.325, 4.259, 6.343], [2.523, 6.334, 3.45], [4.985, 8.75, 10.124], [8.058, 3.504, 0.355], [7.963, 10.096, 3.981], [4.64, 5.644, 7.252], [1.853, 0.274, 1.334]]}}, "structure_relaxed_by_dft": {"cubic_cell_side_angstrom": 11.221, "positions_angstrom": {"Al": [[9.493, 0.843, 5.846], [5.295, 8.813, 5.696], [2.41, 8.009, 6.594], [6.061, 4.502, 3.896]], "N": [[8.95, 1.76, 4.43], [8.053, 8.386, 10.657], [7.166, 6.021, 0.349], [4.784, 10.873, 1.849], [0.489, 6.28, 10.052], [8.825, 1.991, 9.557], [8.804, 6.179, 4.671], [11.019, 10.982, 6.166], [1.821, 9.009, 5.162], [4.518, 9.32, 4.115], [10.796, 6.016, 7.465], [2.362, 0.056, 3.747], [7.436, 3.658, 2.955], [10.914, 4.382, 0.91], [2.339, 8.504, 10.684], [9.705, 8.627, 8.465], [1.23, 8.161, 8.018], [0.472, 1.229, 8.858], [7.508, 10.681, 8.924], [4.258, 3.145, 6.845], [2.017, 1.403, 6.516], [1.361, 6.686, 1.406], [10.615, 8.145, 5.826], [5.53, 8.201, 1.407], [6.805, 1.109, 0.02], [2.877, 8.867, 2.33], [9.187, 10.617, 10.785], [6.486, 0.981, 3.068], [6.333, 5.434, 5.525], [4.399, 1.098, 4.932]], "O": [[2.631, 2.843, 8.838], [5.942, 4.038, 10.075], [0.351, 2.071, 2.162], [5.842, 9.907, 6.922], [2.203, 6.277, 6.207], [7.357, 10.242, 1.566], [8.124, 11.062, 6.271], [6.089, 1.228, 7.301], [0.122, 5.482, 4.946], [10.25, 1.987, 7.083], [2.348, 2.752, 4.282], [6.475, 2.721, 5.186], [10.676, 3.833, 8.976], [9.027, 5.797, 9.613], [4.139, 7.953, 6.701], [2.984, 0.594, 10.131], [6.842, 8.169, 5.036], [1.437, 3.96, 6.843], [4.875, 5.599, 0.916], [10.702, 9.898, 3.798], [6.429, 6.264, 3.125], [2.21, 3.962, 1.97], [9.852, 6.765, 0.657], [0.515, 9.257, 1.404], [10.91, 7.397, 3.318], [4.007, 2.031, 2.355], [1.461, 2.444, 11.106], [4.293, 4.407, 3.564], [9.214, 8.918, 1.995], [5.174, 6.551, 9.567]], "Si": [[10.566, 5.45, 9.067], [4.742, 0.796, 3.239], [8.547, 6.764, 10.9], [8.739, 9.478, 9.44], [10.712, 8.812, 2.564], [10.294, 6.846, 4.74], [1.378, 7.689, 9.619], [3.248, 3.295, 3.022], [5.256, 2.047, 6.071], [6.923, 10.99, 7.351], [10.265, 2.257, 8.818], [2.649, 2.888, 7.189], [5.696, 5.497, 10.671], [8.488, 9.525, 0.657], [0.199, 9.587, 5.279], [0.87, 3.236, 1.198], [8.084, 0.614, 10.176], [6.033, 6.635, 1.561], [0.854, 5.403, 6.444], [1.859, 8.227, 1.077], [7.181, 6.614, 4.69], [0.114, 5.973, 0.572], [7.456, 2.226, 3.821], [1.883, 1.684, 9.742], [2.652, 1.232, 4.892], [4.616, 9.194, 2.358], [6.375, 0.315, 1.437], [2.81, 9.673, 3.955], [0.522, 0.907, 7.152], [10.763, 7.853, 7.511]], "Sr": [[5.01, 1.966, 9.517], [10.093, 3.741, 3.326], [8.315, 4.278, 6.378], [2.522, 6.306, 3.453], [4.939, 8.854, 10.124], [8.002, 3.51, 0.346], [7.958, 10.097, 3.963], [4.663, 5.634, 7.322], [1.908, 0.258, 1.316]]}}, "run_times": ["melt and quench on the learned potential PET-MAD-S 1.6 (with VASP's single points, to correct its pressure), 6 runs (98 to 103 atoms): 5,888 to 8,820 s each on 4 vCPUs (AMD EPYC).", "r²SCAN+rVV10 relaxation in VASP, 6 runs (98 to 103 atoms): 323 to 2,345 s each on 16 vCPUs (AMD EPYC, Intel Xeon).", "r²SCAN response to a field in VASP, 4 runs (98 to 103 atoms): 818 to 1,138 s each on 16 vCPUs (AMD EPYC, Intel Xeon).", "r²SCAN+rVV10 force constants in VASP, 4 runs (98 to 103 atoms): 379 to 548 s each on 16 vCPUs (AMD EPYC).", "r²SCAN+rVV10 elastic constants in VASP, 6 runs (98 to 103 atoms): 486 to 1,141 s each on 16 vCPUs (AMD EPYC, Intel Xeon).", "HSE06 levels in VASP, 4 runs (98 to 103 atoms): 140 to 208 s each on 16 vCPUs (AMD EPYC, Intel Xeon).", "r²SCAN optical spectrum in VASP, 4 runs (98 to 103 atoms): 538 to 846 s each on 16 vCPUs (AMD EPYC, Intel Xeon)."]}